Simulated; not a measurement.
{"formula": "Ba2Zn4Ge3Si", "space_group": "P-4m2", "property": "orbital make-up of the electronic states", "method": {"name": "r²SCAN, with Löwdin's projections of the states", "program": "our DFT code", "known_error": "In our tests on 61 crystals, our DFT code and VASP agreed within 0.05 eV on a centre and 1 point on a share nine times in ten, but another choice of orbitals often changes a share by 10 to 60% of itself, and typically moves a centre by 0.1 eV, or by 0.3 for an early metal's d and 0.7 for a metal's p."}, "notes": ["Our DFT code projects the states on free atoms' orbitals, made orthogonal by Löwdin's method, and our own script averages over energy, so counts and shares are approximate.", "A shell's centre is the mean energy of the middle 80% of its filled states, over all its element's atoms, and its marks are the means around their 10% and 90% points. Its count includes its share of the bonds, so a formally empty shell has one too.", "In our tests against measurement (in arXiv:1505.05245 and arXiv:2007.11150), r²SCAN put the d states of Zn and Cd 1.6 to 3.2 eV too high.", "Energies are from the Fermi level, and states are counted down to −17 eV. A shell may have gaps between its marks, so its centre is a mean and needn't be a level. Weight in a distant band can pull a mark far out, and the centre too.", "Densities of states are of both spins, and are converged to about 5%, except beside narrow peaks and in dips. Those at the Fermi level are averaged over about 0.1 eV, so beside a steep edge they take in its tail.", "The rest of the states lies in shells that aren't named, such as most elements' outer s, or in no orbital, as between the atoms. Most metals' empty p shells aren't projected on, so their neighbours' counts and shares take in part of that weight.", "The empty d shell of Ba is projected on for the shares, and not for the counts.", "The d shell of Ba is wide enough to take in part of the neighbours' states, so its weight at the Fermi level can be too high.", "These states are calculated without spin–orbit coupling, which would split Ba 5p."], "values": {"filled_shells": {"Ba 5p": {"electrons_per_atom": 6.0, "centre_eV": -13.45, "lower_mark_eV": -13.7, "upper_mark_eV": -12.2}, "Zn 3d": {"electrons_per_atom": 10.0, "centre_eV": -7.49, "lower_mark_eV": -7.8, "upper_mark_eV": -7.1}, "Ge 4s": {"electrons_per_atom": 1.7, "centre_eV": -8.34, "lower_mark_eV": -10.2, "upper_mark_eV": -3.7}, "Ge 4p": {"electrons_per_atom": 3.9, "centre_eV": -2.48, "lower_mark_eV": -6.4, "upper_mark_eV": -0.6}, "Si 3p": {"electrons_per_atom": 3.4, "centre_eV": -2.75, "lower_mark_eV": -7.5, "upper_mark_eV": -0.7}}, "states_at_the_fermi_level_per_eV_per_atom": 0.27, "mean_states_per_eV_per_atom_in_ranges_from_the_fermi_level": {"−1.5 to 0 eV": 0.41, "−0.3 to 0 eV": 0.27, "0 to 0.3 eV": 0.2, "0 to 1.5 eV": 0.21}, "shares_at_the_fermi_level_percent": {"Ge 4p": 51, "Ba 5d": 15, "Si 3p": 15, "Ge 4s": 3, "Zn 3d": 2, "the rest": 14}, "states_at_the_fermi_level_per_eV_per_atom_of_its_element": {"Ba 5d": 0.21, "Zn 3d": 0.015, "Ge 4s": 0.024, "Ge 4p": 0.46, "Si 3p": 0.41}}, "structure": {"cell": {"a": 4.47, "c": 10.661}, "sites": [["Ba", "2g", 0, 0.5, 0.2484], ["Zn", "1a", 0, 0, 0], ["Zn", "1b", 0.5, 0.5, 0], ["Zn", "2g", 0, 0.5, 0.6264], ["Ge", "1c", 0.5, 0.5, 0.5], ["Ge", "2g", 0, 0.5, 0.8696], ["Si", "1d", 0, 0, 0.5]], "relaxed_in": "r²SCAN", "starting_structure": "a calculated one from the Alexandria database"}, "ground_state": {"method": "r²SCAN", "program": "our DFT code", "energy_above_hull_meV_per_atom": 24, "magnetic_order": "none"}, "notes_on_the_results": {"notes": ["Within 1.5 eV of the Fermi level the density of states, per eV and atom and averaged over about 0.1 eV, is highest (0.68) at the lower end of that range. Within 1.5 eV of the Fermi level it is lowest (0.092) at +0.75 eV."]}, "run_times": {"this_property": ["Our DFT code, r²SCAN single point with density of states, 2 runs (10 atoms, 256 k-points, 1,575-point k-mesh for the density of states): 33 s each on 16 vCPUs (AMD EPYC).", "Of these, the runs added for the analysis of the shells (methods run: r²SCAN) used 8.8 vCPU-minutes.", "Of these, the runs added for the analysis of the Fermi level (methods run: r²SCAN) used 8.8 vCPU-minutes.", "A calculation may also rest on runs that weren't added for it."]}}